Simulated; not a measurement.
{"formula": "Zn5Bi", "space_group": "P6/mmm", "property": "Bader charges", "method": {"name": "r²SCAN, with Bader's analysis of the density", "program": "our DFT code", "known_error": "In our tests on over 100 crystals, our DFT code's and VASP's mean charges of an element differed by 0.01 e in the median, and by about 0.3 e at most, in perchlorates, where our DFT code's match a calculation with all the electrons."}, "notes": ["A Bader charge is not an oxidation state: in a salt it's usually smaller, and in an alloy it also counts how the atoms share the space.", "Our own script averages the atoms' charges, and gives any maximum of the density on a bond between two like atoms of a non-metal or metalloid to those atoms.", "Electrons between the atoms, as in an electride, count as an atom's unless the density has a maximum there.", "The values leave out spin–orbit coupling."], "values": {"mean_charges_e": {"Zn": -0.03, "Bi": 0.13}, "mean_basin_volumes_Å3": {"Zn": 15.7, "Bi": 28.3}}, "structure": {"cell": {"a": 5.407, "c": 4.207}, "sites": [["Zn", "2c", "1/3", "2/3", 0], ["Zn", "3g", 0.5, 0, 0.5], ["Bi", "1a", 0, 0, 0]], "relaxed_in": "r²SCAN", "starting_structure": "a calculated one from the Alexandria database"}, "ground_state": {"method": "r²SCAN", "program": "our DFT code", "energy_above_hull_meV_per_atom": 155, "magnetic_order": "none"}, "run_times": {"this_property": ["Our DFT code, r²SCAN single point with Bader charges (6 atoms, 972 k-points): 23 s on 4 vCPUs (Intel Xeon)."]}}